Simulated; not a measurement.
{"formula": "NiAuSn4", "space_group": "P2_1/c", "property": "Mössbauer parameters", "of": {"nucleus": "119Sn"}, "method": {"name": "r²SCAN", "program": "dft", "known_error": "In our tests its isomer shifts missed 27 measured ones by 0.12 mm/s on average, and its splittings were typically a quarter off, and too large for tin(II)."}, "notes": ["The parameters are for atoms at rest. Velocities are for the γ ray of 23.87 keV. The splitting has the sign of eQVzz, for the excited level's tabulated quadrupole moment Q of −132 mb (Stone, IAEA, INDC(NDS)-0833, 2021). A site's number counts its element's sites in the structure's order.", "The isomer shift is against CaSnO₃ or SnO₂, from the density at the nucleus by a straight line that is fitted to the measured shifts of 27 sites. How well it ranks similar crystals hasn't been tested.", "Spin–orbit coupling is left out, which can move the gradients at and beside Au and Sn. In our tests it moved some heavy elements' by next to nothing, and Bi's in Bi₂Se₃ by over half.", "The remaining notes are on the crystal's structure and ground state.", "r²SCAN puts grey tin, the reference for Sn, about 0.1 eV per atom too far below white tin, the metal (against the real difference in Mehl et al., arXiv:2010.07168). So a metal's formation energy can be about 0.1 eV too high for each Sn atom, as our fit to measured intermetallics also finds, with a wide scatter. That changes its energy above the hull only where elemental Sn is a competing phase."], "values": {"sites": {"Sn1": {"isomer_shift_mm_per_s": 2.51, "quadrupole_splitting_mm_per_s": -2.41, "Vzz_1e21_V_per_m2": 27.7, "asymmetry": 0.56, "Vzz_axis": "at 80° to its shortest bond (to Ni)"}, "Sn2": {"isomer_shift_mm_per_s": 2.25, "quadrupole_splitting_mm_per_s": 1.2, "Vzz_1e21_V_per_m2": -14.3, "asymmetry": 0.22, "Vzz_axis": "towards a neighbouring Ni"}}, "mean_isomer_shift_mm_per_s": 2.38}, "structure": {"cell": {"a": 6.503, "b": 6.537, "c": 6.615, "beta": 97.33}, "sites": [["Ni", "2a", 0, 0, 0], ["Au", "2d", 0.5, 0, 0.5], ["Sn", "4e", 0.0726, 0.1495, 0.6604], ["Sn", "4e", 0.3613, 0.6213, 0.6059]], "relaxed_in": "r²SCAN", "starting_structure": "a calculated one from the Alexandria database"}, "ground_state": {"method": "r²SCAN", "program": "dft", "energy_above_hull_meV_per_atom": 89, "magnetic_order": "none"}, "notes_on_the_results": {"notes": ["By Löwdin's projections, Sn1's valence shell holds 1.64 s and 2.43 p electrons, of which the p orbital along the axis of Vzz holds 0.65 electrons, and the two across it 0.89 each on average; Sn2's valence shell holds 1.58 s and 2.63 p electrons, of which the p orbital along the axis of Vzz holds 0.96 electrons, and the two across it 0.84 each on average. These counts move charge from anions to cations, so they compare only between sites with like neighbours, and to about 0.03 electron. In our tests such counts followed large changes of a gradient, but not always those of about 10%. In a few test crystals an s electron was worth about +3.6 mm/s of shift, and a p electron −0.4."]}, "run_times": {"this_property": ["r²SCAN single point with electric field gradients, 2 runs (12 atoms): 22 s (320 k-points) and 45 s (700 k-points) on 16 vCPUs (Intel Xeon).", "r²SCAN single point (12 atoms, 320 k-points): 54 s on 16 vCPUs (Intel Xeon).", "Together these used 32 vCPU-minutes."]}}